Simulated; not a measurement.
{"formula": "GdHoAg2O4", "space_group": "P-3m1", "property": "effective masses", "method": {"name": "r²SCAN without spin–orbit coupling or phonons, as the bare bands' conductivity masses, averaged over each edge's carriers at 300 K", "program": "Our DFT code and BoltzTraP2 26.3.1", "known_error": "We have no test on magnets, whose masses depend strongly on the functional."}, "notes": ["A carrier's mass is the harmonic mean over directions.", "The distance to the next band is the least at one k-point, among the states within 0.1 eV of the edge.", "The masses are averaged over magnetic domains.", "Spin–orbit coupling on its heavy atoms can change the masses markedly.", "Real 4f levels, which are left out, can lie within the gap, and then take the place of a band edge.", "The moments are held in their order, which a real crystal may have lost at 300 K. Another order, even of nearly the same energy, can halve or double a heavy mass.", "The remaining notes are on the crystal's structure and ground state.", "Ho is calculated as trivalent, with its 4f electrons held in the core, so their moment and levels are left out. Its PAW file is pslibrary's, regenerated with an added f projector that was set by agreement with VASP.", "The gap in r²SCAN is usually too narrow, but the 4f levels that are left out, above all Pr's and Tb's, can really lie inside a wide gap, and make the real one narrower still.", "r²SCAN can choose the wrong magnetic order, or give one to a crystal that really has none."], "structure": {"cell": {"a": 3.525, "c": 12.415}, "sites": [["Ag", "2d", "1/3", "2/3", 0.2523], ["Gd", "1a", 0, 0, 0], ["Ho", "1b", 0, 0, 0.5], ["O", "2d", "1/3", "2/3", 0.0868], ["O", "2d", "1/3", "2/3", 0.4181]], "relaxed_in": "r²SCAN", "starting_structure": "a calculated one from the Open Quantum Materials Database"}, "values": {"electron_mass_mₑ": 0.63, "electron_masses_by_direction_mₑ": {"in the ab plane": 0.88, "along c": 0.4}, "electron_density_of_states_mass_mₑ": 0.66, "effective_density_of_conduction_states_at_300_K_per_cm3": 1.3e+19, "distance_to_the_next_conduction_band_of_its_spin_eV": 0.7, "hole_mass_mₑ": 2.8, "hole_masses_by_direction_mₑ": {"in the ab plane": 2.1, "along c": 8.7}, "hole_density_of_states_mass_mₑ": 13, "effective_density_of_valence_states_at_300_K_per_cm3": 1.1e+21, "distance_to_the_next_valence_band_of_its_spin_eV": 0.0}, "ground_state": {"method": "r²SCAN", "program": "our DFT code", "energy_above_hull_meV_per_atom": 7, "magnetic_order_without_the_4f_moments_of_Ho": "antiferromagnetic"}, "notes_on_the_results": {"notes": ["The magnetic cell is twice as large as the crystal's primitive cell. That folds the bands, so the next band can be the same one, brought from another wavevector."]}, "run_times": {"this_property": ["Our DFT code, r²SCAN single point with band energies, 7 runs (16 atoms, 288 k-points, spin-polarised): from 18 s (bands at 1 k-point) to 2.2 min (bands at 295 k-points) on 16 vCPUs, summing to 7.5 min.", "BoltzTraP2, band interpolation and Boltzmann transport (16 atoms, 14 bands, 726 irreducible k-points): 36 s on 4 vCPUs (AMD EPYC).", "Together these used 2.0 vCPU-hours."]}}